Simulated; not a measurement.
{"formula": "NaNiO2", "space_group": "C2/m", "property": "the elastic constants, and the bulk, shear and Young's moduli, in a hybrid", "method": {"name": "small strains in a hybrid, starting from the crystal as relaxed in HSEsol", "program": "dft", "run_in": "HSEsol", "as_run": ["The DFT code strained the relaxed crystal in HSEsol. Its stresses aren't corrected for its coarse k-mesh, since we make no such correction for a magnetic insulator."], "by_quantity": ["bulk modulus: HSEsol, Hill's mean"], "in_general": "The crystal is strained slightly along each independent direction, in the hybrid that relaxed it and its own magnetic order. Each cell's atoms are relaxed on a coarse k-mesh, and r²SCAN's change of stress on a fine one corrects for that, except in a magnetic or correlated insulator, or where a strain nearly closes r²SCAN's gap. The moduli are Hill's means at 0 K. The DFT code relaxes the crystal and each strained cell's atoms, and gives the stresses. Our own scripts combine them and fit the constants."}, "notes": ["The DFT code strained the relaxed crystal in HSEsol. Its stresses aren't corrected for its coarse k-mesh, since we make no such correction for a magnetic insulator."], "structure": {"cell": {"a": 5.268, "b": 2.783, "c": 5.53, "beta": 110.72}, "sites": [["Na", "2a", 0, 0, 0], ["Ni", "2d", 0, 0.5, 0.5], ["O", "4i", 0.212, 0, 0.6945]], "relaxed_in": "HSEsol", "starting_structure": "a measured one from the Crystallography Open Database"}, "values": {"bulk_modulus_in_GPa": 140, "shear_modulus_in_GPa": 89, "Young's_modulus_in_GPa": 220}, "notes_on_the_results": {"notes": ["Elastic constants in GPa (atoms relaxed under strains of about 1%, x along a and y in the plane of a and b): C₁₁ = 240, C₁₂ = 80.2, C₁₃ = 62.4, C₂₂ = 390, C₂₃ = 74.4, C₃₃ = 233, C₄₄ = 73.7, C₅₅ = 75.7, C₆₆ = 101, C₁₅ = 0.3, C₂₅ = 24.3, C₃₅ = 10.8, C₄₆ = 23.4.", "A polycrystal, by Hill's mean: bulk modulus 140 GPa, shear modulus 89.1 GPa, Young's modulus 220 GPa, Poisson's ratio 0.24."]}, "run_times": {"this_calculation": ["HSEsol relaxation in a fixed cell for the elastic constants, 9 runs (4 atoms, 256 k-points, spin-polarised): from 78 s to 6.2 min (both of those: 5 steps) on 16 vCPUs (AMD EPYC), summing to 32 min."]}}